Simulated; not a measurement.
{"step": "Pt(CH3)3(Cp)* → Pt(CH2)(CH3)2(Cp)* + H*", "covered_by": "Pt*, 28 in the cell, or 17.7 a nm²", "abbreviations": {"Cp": "cyclopentadienyl, C5H5"}, "face": "PtSi(011)", "about": "Part of a network of reactions for the thermal atomic layer deposition of PtSi on itself. The slab was cut from the crystal at rev-vdW-DF2's lattice (a = 5.657, b = 3.626, c = 5.967 Å), and is 8.2 Å thick, with its lowest 50% of atoms held and Si outermost. In rev-vdW-DF2 it had the lowest surface energy of 37 endings of 9 low-index faces that aren't polar, each in its smallest cell, at chemical potentials midway between those of the film's equilibria with its two neighbouring solids. In rev-vdW-DF2's tests of this slab with Cl, CO and an adatom, a finer k-mesh than the energies' moved an energy of adsorption by up to 0.02 eV (1.4%), and more held layers by 0.11 eV (9.7%), where the percentages are of those energies' mean size.", "method": "Plane-wave PAW DFT in our DFT code. rev-vdW-DF2 made the structures and vibrations, from starts that learned potentials proposed, and r²SCAN+rVV10, optB88-vdW and RPBE are single points on those structures. optB88-vdW is close kin to rev-vdW-DF2, so their agreement shows little. RPBE has no dispersion, so it binds large fragments too weakly, to the slab and to each other. A star marks what is adsorbed. Energies are electronic, with no zero-point energy unless they say so. PET-MAD ran with D3 dispersion. The slab is Pt48Si48, with its lowest 48 atoms held, in a cell of 1.58 nm² by 30 Å, with a dipole correction. Its k-mesh is 2×2 shifted for structures and 2×2 shifted for energies, which are extrapolated from a Gaussian smearing of 0.2 eV. Each energy had a search for lower electronic states. rev-vdW-DF2's also tested for a magnet, and the other methods have spin only where it found one. In a bond or a structure the slab's atoms are marked (s) and the layer's (l), and z is from the slab's highest atom under the layer alone. Atoms count as bonded within 1.22 times the sum of their covalent radii plus 0.1 Å, and hollows of different stacking aren't told apart. Wavenumbers are with the slab held still, so by the reduced mass the stretch of a bond to one of its atoms is too low, by up to about half where that atom is much the lighter. The layer is held still too, so the stretch of a heavy atom's bond to one of its light atoms can be several times too low. The layer serves as the surface. Its atoms stay near their places in the lowest arrangement found in which all touch the slab, and none of the slab's moves by over about 1.8 Å. Each energy is taken against that layer alone. Whatever the equation names is added to the whole layer. Whether such a layer would form, or last at a process's temperature, isn't tested here. Each reactant and product is at its lowest found, in a cell of its own with the whole layer. But Pt(CH3)3(Cp)* was sought by landing the free molecule, so a lower form may lie behind a barrier. A path may pass through such a form, and the values still count from the given one.", "the_layer_alone_in_rev-vdW-DF2": {"copies_by_their_bonds": {"Pt to 1 Si": 14, "Pt to 1 Pt and 2 Si": 4, "Pt to 2 Pt and 1 Si": 4, "Pt to 1 Pt and 1 Si": 4, "Pt to 3 Pt and 2 Si": 2}, "contacts_of_bonding_length_between_copies": {"Pt–Pt": 84}, "it_rebuilds_the_face": "It moves atoms of the slab by up to about 1.1 Å."}, "search": "The learned potential PET-MAD began 18 scans and 40 guesses with the bonds half made, and refined the lowest. Another search began from a low pose of Pt(CH3)3(Cp)* that DFT had relaxed, and DFT also tried pulling that apart. DFT tried only the lowest few paths, and a lower one may exist. Moves between sites are taken to be faster than the step.", "known_errors": ["Against 15 barriers of small molecules on Ru, Rh, Ir and NiAl, derived from measurements (three are those of functionals that match molecular beams, one of them RPBE), the mean absolute error was 0.41 eV (46% of the mean size) in rev-vdW-DF2, 0.50 (55%) in r²SCAN+rVV10, 0.35 (39%) in optB88-vdW and 0.16 (18%) in RPBE. On average rev-vdW-DF2 put the 7 from the gas 0.56 eV (77%) too low, the 5 splittings on the surface 0.29 eV (31%) too low and the 3 recombinations 0.28 eV (22%) too high. In rev-vdW-DF2, 29 differences between them of over 0.2 eV (0.87 on average) were 58% off, and 86% had the right sign. So rev-vdW-DF2 missed our pass mark (0.2 eV and 25%, with differences under 50% off and 85% right in sign). RPBE met it. Trends between faces are barely tested. No measured case had a halogen, a precursor or a large ligand, or was on Mo or a silicide.", "In all 26 whole reactions that were checked against tabulated enthalpies (of metal halides, carbonyls and RuO₄), all four methods put the way from the gaseous precursor to the film too far uphill, by a mean 1.6 to 1.9 eV a molecule (47% to 57% of the mean size). Their spread doesn't show this error, and how it's shared among the steps is unknown.", "That check is of clean faces. Among spectators only two values were checked, water's binding among O on Ru and CO's barrier to burning among O on Rh (with 0.44 of a layer, against the measured 0.5), and the mean absolute error was 0.18 eV (20% of the mean size) in rev-vdW-DF2, 0.33 (37%) in r²SCAN+rVV10, 0.18 (21%) in optB88-vdW and 0.27 (30%) in RPBE. These are too few for a pass.", "A lower arrangement may exist. A fragment that is no step's reactant has seldom had such a start.", "Of 161 random states and tops on covered faces, a search twice as long from another seed found one lower by over 0.1 eV for 29 (18%), by 1.12 eV at most, and only a higher one for 25. It found one for 1 of the 2 that had none.", "In 14 random cases with no spin in the narrower cells, VASP's r²SCAN+rVV10 gave the saddles' heights over their two ends within 0.008 eV of this program's on average (1.0% of their mean size), and 0.04 eV at worst."], "outcome": "The top is a saddle that was converged on DFT's forces, with a negative curvature along its mode. DFT relaxations from its two sides gave the structures before and after it. Those could stop at 0.05 eV/Å, so either may be a shelf and no true minimum.", "top_above_the_reactants_eV": {"covered": {"rev-vdW-DF2": 0.65, "r²SCAN+rVV10": 0.65, "optB88-vdW": 0.79, "RPBE": 0.66, "range": "0.14 eV, 20% of their mean size (0.14 eV without RPBE)"}, "clean": {"r²SCAN+rVV10": 1.15, "optB88-vdW": 1.19, "RPBE": 1.34}}, "top_above_the_free_molecule_eV": {"covered": {"rev-vdW-DF2": -1.23, "r²SCAN+rVV10": -1.53, "optB88-vdW": -1.26, "RPBE": 0.57, "range": "2.10 eV, 183% of their mean size (0.30 eV without RPBE)", "signs": "differ, but only by RPBE's"}, "clean": {"r²SCAN+rVV10": 0.09, "optB88-vdW": 0.28, "RPBE": 1.46}}, "rise_of_the_top_from_the_clean_face_eV": {"r²SCAN+rVV10": -1.62, "RPBE": -0.88, "signs": "agree"}, "rates": {"about": "By transition-state theory, at kT/h over the highest in free energy of the top and the two sides, with no tunnelling, diffusion or count of equivalent paths. Where two fragments meet, a constant is per site, and is to be multiplied by both coverages. The adsorbate's atoms vibrate harmonically on a rigid slab, with imaginary modes and those under 50 cm⁻¹ raised to that, which understates the entropy of what is loosely bound. They leave out the layer's own vibrations and the entropy of its arrangements. The products apart have no energy here, so no rise to them is counted.", "°C": [200, 300, 400], "forward": {"rev-vdW-DF2_zero_point_change_to_the_top_eV": -0.17, "rev-vdW-DF2_prefactor_over_the_top_at_300_°C_per_s": "1.4e+13", "log10_rate_constant_per_s": {"rev-vdW-DF2": [7.9, 8.9, 9.6], "r²SCAN+rVV10": [8.0, 8.9, 9.6], "optB88-vdW": [6.4, 7.7, 8.5], "RPBE": [7.8, 8.8, 9.5], "range": [1.6, 1.2, 1.1], "range_without_RPBE": [1.6, 1.2, 1.1]}}, "from_the_gas": {"about": "Of an ideal gas that is trapped at every collision, and then either leaves or takes this step, on 15 sites a nm².", "collisions_per_site_and_s_at_10_Pa": [4600.0, 4200.0, 3900.0], "log10_chance_per_collision": {"rev-vdW-DF2": [0.0, 0.0, 0.0], "r²SCAN+rVV10": [0.0, 0.0, 0.0], "optB88-vdW": [0.0, 0.0, 0.0], "RPBE": [-11.5, -10.5, -9.8], "range": [11.5, 10.5, 9.8], "range_without_RPBE": [0.0, 0.0, 0.0]}}}, "in_rev-vdW-DF2": {"apart": {"Pt(CH3)3(Cp)*": "Pt to 2 Pt; C to 1 Pt (×3)", "H*": "H to 2 Pt"}, "along_the_path": {"before": {"eV_against_the_top_on_the_structures_mesh": -0.15, "parting_C10–H11_Å": 1.1, "bonded": "Pt to 2 Pt; C to 1 Pt (×2)"}, "top": {"eV_against_the_top_on_the_structures_mesh": 0.0, "parting_C10–H11_Å": 1.4, "bonded": "Pt to 2 Pt; C to 1 Pt (×3); H to 1 Pt"}, "after": {"eV_against_the_top_on_the_structures_mesh": -0.44, "parting_C10–H11_Å": 2.5, "bonded": "Pt to 2 Pt; C to 1 Pt (×3); H to 2 Pt"}}, "at_the_top": {"bonds_to_the_slab_Å": {"Pt1–Pt(l)": [2.8, 2.87], "C10–Pt(l)": [2.19], "H11–Pt(l)": [1.75], "C18–Pt(l)": [2.28], "C20–Pt(l)": [2.19]}, "own_bonds_Å": {"Pt1–C2": 2.07, "Pt1–C6": 2.09, "Pt1–C10": 2.07, "C10–H11": 1.4, "Pt1–C14": 2.27, "Pt1–C16": 2.29, "C14–C16": 1.45, "C16–C18": 1.45, "C18–C20": 1.44, "C14–C22": 1.41, "C20–C22": 1.46}, "bader_charge_e": 0.24, "bader_charges_e": {"Pt1": 0.44, "C2": -0.08, "C6": -0.08, "C10": -0.26, "C14": -0.07, "C16": -0.1, "C18": -0.06, "C20": -0.07, "C22": -0.06}, "work_function_eV": {"the_layer_alone": 5.58, "with_it": 4.6}, "wavenumbers_cm-1": "646i 38 51 65 72 83 101 109 131 144 205 212 224 228 269 273 354 425 464 511 530 573 580 590 729 757 766 784 799 809 812 819 838 847 854 905 967 979 1018 1030 1037 1042 1071 1193 1218 1234 1293 1310 1332 1372 1376 1394 1405 1417 1430 1517 2870 2873 2940 2966 2985 3032 3035 3049 3070 3083 3124 3133 3148", "structure_Å": "Pt1 0.00 0.00 4.66; C2 -0.66 1.94 4.34; H3 -1.00 2.38 5.29; H4 -1.47 1.96 3.60; H5 0.21 2.50 3.96; C6 -1.17 0.07 6.40; H7 -1.31 -0.96 6.76; H8 -2.14 0.52 6.17; H9 -0.65 0.67 7.15; C10 -1.70 -0.71 3.70; H11 -1.92 -1.85 2.92; H12 -2.30 0.05 3.17; H13 -2.32 -1.22 4.46; C14 1.58 -0.83 6.06; H15 1.06 -1.09 6.99; C16 1.99 0.50 5.68; H17 1.94 1.39 6.31; C18 2.89 0.36 4.55; H19 3.66 1.09 4.30; C20 2.91 -1.04 4.17; H21 3.74 -1.53 3.67; C22 2.02 -1.74 5.09; H23 1.84 -2.81 5.08; Pt(l) -0.27 -1.68 2.35; Pt(l) 1.84 -0.01 2.56"}}, "notes": ["Pt(CH3)3(Cp)* is bound differently on the clean face (C to 1 Si), so the two faces' values are of unlike states.", "The two faces' tops are bound in unlike ways, so their difference includes a change of path."], "doubts": ["Some of these results are doubtful; see the notes after them."], "notes_on_the_results": {"doubts": ["In rev-vdW-DF2 1 of 5 starts of Pt(CH3)3(Cp)* didn't stay as they were. The lowest of those became Pt(CH3)3* + (Cp)*, 0.19 eV above the given state, which may be short-lived."]}, "run_times": ["a search for a fragment's layers with the learned potential PET-MAD (128 atoms): 9,086 s on 16 vCPUs (AMD EPYC).", "anneals by molecular dynamics, and relaxations with a learned potential, and not DFT (124 atoms): 121 s on one shared H100.", "relaxations with a learned potential, and not DFT (124 atoms): 1 s on one shared H100.", "rev-vdW-DF2 relaxation of a slab in our DFT code, 5 runs (124 atoms): 258 to 484 s each on 16 vCPUs (AMD EPYC, Intel Xeon).", "rev-vdW-DF2 single point on a slab in our DFT code, with a search for lower electronic states, 4 runs (124 to 147 atoms): 56 to 709 s each on 16 vCPUs (AMD EPYC).", "a search for a fragment's poses with the learned potential PET-MAD (147 atoms): 1,866 s on 16 vCPUs (Intel Xeon).", "a search for a step's saddles with the learned potential PET-MAD, 2 runs (147 atoms): 2,580 to 3,652 s each on 16 vCPUs (Intel Xeon).", "rev-vdW-DF2 search for a saddle and its ends in our DFT code, with the learned potential PET-MAD choosing the steps, 3 runs (147 atoms): 2,827 to 5,062 s each on 16 vCPUs (AMD EPYC, Intel Xeon).", "r²SCAN+rVV10 single point on a slab in our DFT code, with a search for lower electronic states, 2 runs (124 to 147 atoms): 268 to 1,108 s each on 16 vCPUs (AMD EPYC, Intel Xeon).", "optB88-vdW single point on a slab in our DFT code, with a search for lower electronic states, 2 runs (124 to 147 atoms): 109 to 118 s each on 16 vCPUs (AMD EPYC, Intel Xeon).", "RPBE single point on a slab in our DFT code, with a search for lower electronic states, 2 runs (124 to 147 atoms): 165 to 224 s each on 16 vCPUs (Intel Xeon).", "rev-vdW-DF2 force constants of an adsorbate by finite differences in our DFT code, 4 runs (147 atoms): 2,015 to 2,450 s each on 16 vCPUs (Intel Xeon)."]}